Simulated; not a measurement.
{"film": "amorphous In–Zn oxide (In:Zn = 1:1)", "defect": "an oxygen vacancy", "method": "Plane-wave PAW DFT in VASP 6.6.1, with the potentials In_d, Ga_d_GW, Zn, O and H, at 450 eV, in a periodic amorphous cell of about 72 metal atoms, made self-consistent at the one k-point (¼, ¼, ¼). Each run begins with a rough one in PBEsol, which in a charged cell gives a BRMIX warning, as it starts from neutral atoms. Every run is a single point at a structure that r²SCAN relaxed in our DFT code, in a cell that a learned potential had quenched. A defect's structure is a minimum from a search about one site. It needn't be the lowest there, nor its charge the stable one. The cell has one defect for about 100 O, and a uniform background cancels any charge. Its O are matched to the perfect film's by the least movement, which also names any vacant site, and a distance from the defect is from the nearest of that site and its H. r²SCAN and LAK are meta-GGAs, and HSE06 is a screened hybrid. A shift is a core electron's binding energy, as XPS sees it, less its element's mean in the perfect cell. An initial-state shift has no hole, and is that of the depth of r²SCAN's 1s level, for the metals too. A shift with the hole comes from the cost in total energy of taking an electron from one atom's O 1s, In 3d, Ga 2p or Zn 2p shell and out of the cell, while the valence electrons relax, without spin, and the atoms and the other core electrons are held. That cost less the 1s level's depth is set against its mean over eight O, or two atoms of that metal, drawn at random from the perfect cell, and the difference is added to the initial-state shift. A defect's cell is aligned with the perfect one on the levels of the half of the atoms that lie furthest from the defect. The atoms described are any hydroxyl's O, the nearest metal to any H on metal and, where electrons are trapped, the nearby metal or pair of metals whose spheres gain most s electrons in r²SCAN. Beside an H, those must also match the metals that hold the electrons in our DFT code. If that leaves no O or no metal, the most changed one is added, which is that within 4 Å whose 1s level the defect moves most, up or down. In, Ga and Zn count as bonded to O within 2.65, 2.35 and 2.5 Å, and to H within 2.45, 2.2 and 2.25, and H to O within 1.3.", "film's_making": "The film is modelled by 7 cubic, periodic and stoichiometric cells of 162 atoms, with no surface and no hydrogen of their own. A learned potential cooled each from a melt, at 10 K/ps from 1,900 to 700 K, at no pressure. 5 more of this film's cells were dropped for beginning to crystallise. r²SCAN relaxed the cells to zero pressure, though a cube keeps a shear stress of about 1 GPa, and aged them: it put a vacancy (neutral, and +2) or a proton at each O, or a hydride beside each metal atom, relaxed, undid that and relaxed again, and kept any form that was over 0.04 eV lower with no O–O or metal–metal bond. A wider search can still find lower ones. A sputtered or ALD film isn't made so, and its structure may differ.", "known_errors": "An initial-state shift can have the wrong sign beside a defect: in our first 450 or so defects, r²SCAN's hole added 0.4 to 1.0 eV at a hydroxyl, and took 0.3 to 1.0 eV from a metal with trapped electrons, 0.2 ± 0.1 from a hydride's metal and 0.1 ± 0.2 from an O beside a vacancy. Beside a charged defect that was alone, with no free carriers, the shifts would be roughly 0.2 eV higher for each positive charge and lower for each negative one, which can be 100% of them, and that isn't added. The few drawn atoms leave the zero of the shifts with a hole unsure by about 0.04 eV, or 8% of a shift of 0.5 eV. In five defects' cells, a cutoff of 600 eV or four k-points moved r²SCAN's shifts by at most 0.01 eV, or 2% of their mean size. Between gases, such shifts were within about 5% of those of PySCF with all electrons, though each metal had only two or three gases. No larger cell was tried, and no second code has repeated a film.", "lab_check": "Against hydroxyls' measured O 1s shifts in eight crystalline hydroxides and oxyhydroxides, r²SCAN's were 14% (0.16 eV) off on average, mostly too small, which passes our bar of 25%. LAK's and HSE06's were 12% off. In amorphous InGaZnO₄, ZnGa₂O₄ and ZnAl₂O₄, seven separations of O 1s from a metal's line, less the same in that metal's own oxide, were 92% (0.23 eV) off in r²SCAN, which misses that bar, though the sources themselves scatter by 0.1 to 0.3 eV. The shifts of metal–metal bonds in GaSe and InSe had the right sign and were 33% too small, but are too few for a test. No shift at a vacancy or a hydride was checked.", "series": "XPS shifts: oxygen vacancies in amorphous In–Zn oxide (In:Zn = 1:1)", "cell": {"name": "cell 6, site 82", "atoms_with_no_defect": "In36 Zn36 O90", "side_Å": 12.78, "film's_density_g/cm³": 6.32}, "charge": "0", "metals_about_the_vacant_site_in_the_perfect_film": "In3", "atoms_within_4_Å_of_the_defect_or_described_below,_by_their_numbers_in_this_cell,_xyz_in_Å": "the vacant site: 0.00 0.00 0.00; In 1: -1.03 1.07 -1.28; In 33: 0.00 -0.42 2.27; In 28: 1.32 -0.83 -2.14; O 157: 2.05 -1.90 -0.50; O 100: -0.55 -0.41 -2.92; O 145: 1.04 -2.17 1.89; O 160: 0.67 2.57 -1.65; O 82: -0.40 1.62 2.65; Zn 51: -3.06 -0.13 0.95; O 149: -1.96 -1.20 2.23; Zn 67: 2.80 -1.24 1.20; O 143: -1.67 2.85 0.01; O 92: 2.17 0.27 2.50; O 142: -3.19 0.46 -0.97; Zn 50: 0.60 -3.32 0.45; O 112: 1.97 2.92 0.71; In 2: 2.65 1.95 -1.48; O 89: -2.47 -2.33 -1.42; Zn 71: -2.00 2.49 2.01; In 4: 0.22 3.86 0.13", "about_this_form": ["In r²SCAN this form's highest filled level lies over the conduction edge or within 0.3 eV of it, so in a larger cell the band may take its electrons.", "The perfect film here is a lower form of the cell, to which the search for this defect led, though the drawn atoms are the first form's."], "atoms": [{"line": "O 1s of atom 157", "is": "the most changed O within 4 Å", "neighbours_(and_how_many_O_each_metal_has)": "Zn at 1.97 Å (4 O), In at 2.09 Å (4 O), In at 2.16 Å (6 O), Zn at 2.23 Å (4 O)", "from_the_defect_Å": 2.84, "in_the_perfect_film": "Zn at 1.92 Å (4 O), In at 2.08 Å (5 O), In at 2.10 Å (6 O), Zn at 2.41 Å (5 O)", "moved_from_there_Å": 0.31, "initial-state_shift_in_r²SCAN_eV": 0.37, "of_which_the_change_from_the_perfect_film_eV": 0.55, "shift_with_the_hole_eV": {"r²SCAN": 0.1, "LAK": 0.06, "HSE06": 0.07}}, {"line": "In 3d of atom 1", "is": "a metal with a share of the trapped electrons", "neighbours": "O at 2.16, 2.26, 2.27, 2.29 and 2.29 Å; nearest metal Zn at 3.13 Å", "from_the_defect_Å": 1.96, "in_the_perfect_film": "O at 2.10, 2.12, 2.21, 2.21, 2.22 and 2.29 Å; nearest metal In at 3.05 Å", "moved_from_there_Å": 0.16, "s_electrons_gained_in_r²SCAN": 0.09, "initial-state_shift_in_r²SCAN_eV": 0.35, "of_which_the_change_from_the_perfect_film_eV": 0.53, "shift_with_the_hole_eV": {"r²SCAN": -0.58, "LAK": -0.6, "HSE06": -0.73}}], "other_atoms_within_4_Å": {"columns": "the atom (and its neighbours), its distance from the defect in Å, its initial-state shift in r²SCAN, and the change in that from the perfect film, in eV", "rows": ["In 33 (5 O, was 6 O) 2.31 0.18 0.51", "In 28 (4 O, was 5 O) 2.65 0.34 0.56", "O 100 (In3Zn) 3.00 0.39 0.47", "O 145 (InZn3) 3.06 0.13 0.35", "O 160 (In4) 3.13 -0.06 0.09", "O 82 (In2Zn2) 3.13 0.25 0.15", "Zn 51 (4 O) 3.20 0.27 0.05", "O 149 (InZn3) 3.21 0.57 0.19", "Zn 67 (4 O) 3.29 0.24 0.24", "O 143 (In3Zn, was In4Zn) 3.30 0.33 -0.06", "O 92 (In3Zn2) 3.32 0.01 0.19", "O 142 (In3Zn) 3.36 0.15 0.05", "Zn 50 (4 O, was 5 O) 3.40 0.24 0.13", "O 112 (In3Zn) 3.60 0.44 -0.04", "In 2 (5 O) 3.60 0.30 0.08", "O 89 (In2Zn) 3.68 -0.14 0.04", "Zn 71 (4 O) 3.77 0.17 0.00", "In 4 (5 O) 3.86 0.61 0.01"]}, "initial-state_shifts_in_r²SCAN_of_the_cell's_89_O": {"mean_change_from_the_perfect_film_of_the_11_within_4_Å_eV": 0.18, "greatest_eV": {"here": 0.57, "at_the_same_sites_in_the_perfect_film": 0.63}, "number_over_+0.8_eV": {"here": 0, "at_the_same_sites_in_the_perfect_film": 0}}, "mean_seconds_for_one_hole_on_16_vCPUs,_with_the_last_two_starting_from_r²SCAN's_orbitals": {"the start in PBEsol": 197, "r²SCAN": 373, "LAK": 387, "HSE06": 2132}, "run_times": ["r²SCAN ground state, with core levels and field gradients, in VASP, 2 runs (161 to 162 atoms): 556 to 651 s each on 16 vCPUs (AMD EPYC).", "single points with a core hole in r²SCAN, then LAK, then HSE06, in VASP, 2 runs (161 atoms): 2,596 to 3,585 s each on 16 vCPUs (AMD EPYC).", "LAK ground state, with core levels and field gradients, in VASP (161 atoms): 976 s on 16 vCPUs (AMD EPYC).", "HSE06 ground state, with core levels and field gradients, in VASP (161 atoms): 2,655 s on 16 vCPUs (AMD EPYC)."]}